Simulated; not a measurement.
{"formula": "ZnSO4·7H2O", "space_group": "P2_12_12_1", "property": "the elastic constants, and the bulk, shear and Young's moduli", "method": {"name": "small strains, starting from the crystal as relaxed in PBE", "program": "our DFT code", "run_in": "PBE", "as_run": ["Our DFT code strained the relaxed crystal, in PBE."], "in_general": "The cell is strained slightly along each independent direction, its atoms are relaxed, and the elastic constants are read from the stresses, in the ground state's own method and magnetic order. The moduli are Hill's means for a dense polycrystal at 0 K. They say how a perfect crystal gives at first, and nothing of when it yields or breaks. Our DFT code, VASP or ABINIT gives the forces and stresses, and our own scripts fit the constants to them. Outside our DFT code they also relax the atoms, and they correct VASP's stress for its cutoff.", "caveats": ["The moduli of chains, molecules or separate atoms can depend strongly on how dispersion forces are treated. In our tests on seven such crystals, rVV10 multiplied r²SCAN's bulk modulus by 1.0 to 2.1, most in a noble gas and least in those with hydrogen bonds."]}, "notes": ["Our DFT code strained the relaxed crystal, in PBE.", "The moduli of chains, molecules or separate atoms can depend strongly on how dispersion forces are treated. In our tests on seven such crystals, rVV10 multiplied r²SCAN's bulk modulus by 1.0 to 2.1, most in a noble gas and least in those with hydrogen bonds."], "values": {"bulk_modulus_in_GPa": 24, "shear_modulus_in_GPa": 12, "Young's_modulus_in_GPa": 30}, "structure": {"cell": {"a": 6.792, "b": 11.998, "c": 12.267}, "sites": [["Zn", "4a", 0.037, 0.0819, 0.3929], ["H", "4a", -0.02, 0.5138, 0.3714], ["H", "4a", 0.0237, 0.8965, 0.5254], ["H", "4a", 0.0322, 0.6373, 0.8919], ["H", "4a", 0.0417, 0.5621, 0.4859], ["H", "4a", 0.1001, 0.2668, 0.2755], ["H", "4a", 0.1328, 0.765, 0.2008], ["H", "4a", 0.1022, 0.9041, -0.0052], ["H", "4a", 0.2313, 0.5848, 0.9422], ["H", "4a", 0.1739, 0.7793, 0.9639], ["H", "4a", 0.2004, 0.8815, 0.4428], ["H", "4a", 0.1902, 0.4207, 0.7252], ["H", "4a", 0.2, 0.9196, 0.7225], ["H", "4a", 0.2418, 0.5443, 0.6839], ["H", "4a", 0.2566, 0.9538, 0.2442], ["S", "4a", 0.0016, 0.219, 0.8208], ["O", "4a", -0.0027, 0.2415, 0.3272], ["O", "4a", 0.012, 0.3441, 0.8241], ["O", "4a", 0.0537, 0.4957, 0.4388], ["O", "4a", 0.0701, 0.1713, 0.9261], ["O", "4a", 0.0716, 0.9197, 0.4533], ["O", "4a", 0.1145, 0.6326, 0.9581], ["O", "4a", 0.1319, 0.1769, 0.729], ["O", "4a", 0.2049, 0.6826, 0.7013], ["O", "4a", 0.1915, 0.0281, 0.2412], ["O", "4a", 0.1986, 0.8594, 0.952], ["O", "4a", 0.2373, 0.5367, 0.1698]], "relaxed_in": "PBE", "starting_structure": "a measured one from the Crystallography Open Database"}, "notes_on_the_results": {"notes": ["Elastic constants in GPa (atoms relaxed under strains of about 1%, x along a and y in the plane of a and b): C₁₁ = 38.4, C₁₂ = 19.0, C₁₃ = 17.6, C₂₂ = 42.6, C₂₃ = 16.9, C₃₃ = 32.8, C₄₄ = 11.1, C₅₅ = 10.7, C₆₆ = 17.3.", "A polycrystal, by Hill's mean: bulk modulus 24.4 GPa, shear modulus 11.5 GPa, Young's modulus 29.9 GPa, Poisson's ratio 0.30."]}, "run_times": {"this_calculation": ["Our DFT code, PBE relaxation in a fixed cell for the elastic constants, 7 runs (108 atoms, 24 k-points): from 32 s (1 step) to 4.8 min (5 steps) on 16 vCPUs, summing to 13 min."]}}